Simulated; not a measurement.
{"formula": "Mg4Sb2O9", "space_group": "P-1", "property": "band gap under pressure", "method": {"name": "r²SCAN, from cells of slightly less and more volume with the shape and atoms relaxed, at 0 K", "program": "dft", "known_error": "In our tests of r²SCAN on nine mostly stiff crystals without moments, the gap's dE/d ln V was on average 1.0 eV from the measured one and its dE/dP 7 meV per GPa, though a soft crystal's error per GPa can be many times that."}, "notes": ["The slopes leave out spin–orbit coupling, which can change them.", "The remaining notes are on the crystal's structure and ground state.", "The gap in r²SCAN is typically 20 to 30% too narrow, by our tests."], "structure": {"cell": {"a": 5.179, "b": 5.568, "c": 11.711, "alpha": 98.15, "beta": 102.75, "gamma": 90.71}, "sites": [["Mg", "2i", 0.0365, 0.3438, 0.0966], ["Mg", "2i", 0.1178, 0.8306, 0.2298], ["Mg", "2i", 0.2753, 0.0156, 0.5792], ["Mg", "2i", 0.3863, 0.6708, 0.7673], ["Sb", "2i", 0.2143, 0.5306, 0.4267], ["Sb", "2i", 0.4427, 0.1502, 0.8937], ["O", "2i", 0.0749, 0.8485, 0.4037], ["O", "2i", 0.127, 0.9188, 0.8345], ["O", "2i", 0.139, 0.6353, 0.596], ["O", "2i", 0.2089, 0.6817, 0.0672], ["O", "2i", 0.2241, 0.4059, 0.8336], ["O", "2i", 0.2813, 0.477, 0.272], ["O", "2i", 0.3778, 0.1728, 0.058], ["O", "2i", 0.4362, 0.2712, 0.4974], ["O", "2i", 0.4843, 0.9827, 0.2634]], "relaxed_in": "r²SCAN", "starting_structure": "a calculated one from the Materials Project"}, "values": {"gap_slope_with_pressure_meV_per_GPa": 35.8, "gap_slope_with_log_volume_eV": -5.38, "least_direct_gap_slope_with_log_volume_eV": -5.68, "hydrostatic_bulk_modulus_GPa": 150}, "ground_state": {"method": "r²SCAN", "program": "dft", "energy_above_hull_meV_per_atom": 15, "band_gap_eV": 3.15, "band_gap_with_spin_orbit_eV": 3.15, "magnetic_order": "none"}, "notes_on_the_results": {"notes": ["With 2% less and more volume (steps of 0.02 in ln V), and the shape and atoms relaxed, the pressure changes by +3.14 and −2.86 GPa, which is a bulk modulus of 150 GPa. Each 1% of volume changes a by 0.30%, b by 0.39% and c by 0.30%, and the angles too.", "The r²SCAN gap changes by +109 meV when squeezed and by −106 meV when stretched, so dE/d ln V is −5.38 eV and dE/dP is 35.8 meV per GPa.", "The least direct gap changes by +115 meV when squeezed and by −112 meV when stretched, so its dE/d ln V is −5.68 eV and its dE/dP is 37.9 meV per GPa.", "The remaining notes are on the crystal's structure and ground state.", "The crystal lies 15 meV per atom above another structure of this formula, one from Alexandria in space group P-3c1."]}, "run_times": {"this_property": ["r²SCAN relaxation in a fixed cell, 9 runs (30 atoms, 140 k-points): from 22 s (2 steps) to 2.0 min (6 steps) on 16 vCPUs, summing to 7.7 min.", "r²SCAN single point with band energies, 3 runs (30 atoms, 32 k-points): from 8 s (bands at 50 k-points) to 12 s (bands at 63 k-points) on 16 vCPUs (AMD EPYC), summing to 30 s.", "Together these used 2.2 vCPU-hours."]}}